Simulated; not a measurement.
{"formula": "PbCd2Br6", "space_group": "C2/m", "property": "electric field gradients and quadrupole couplings", "method": {"name": "r²SCAN+rVV10", "program": "dft", "known_error": "In our tests on 74 crystals, 83 quadrupole couplings of various elements lay typically 10% from the measured ones, and within 25% four times in five, though small ones can be far off."}, "notes": ["The gradients are for atoms at rest. Vzz is the tensor's principal value of largest size. A coupling is the size of eQVzz/h, for the isotope's tabulated quadrupole moment Q (Stone, IAEA, INDC(NDS)-0833, 2021). A site's number counts its element's sites in the structure's order.", "Spin–orbit coupling is left out, which can move the gradients at and beside Pb. In our tests it moved some heavy elements' by next to nothing, and Bi's in Bi₂Se₃ by over half.", "We haven't compared a gradient at Pb with measurement, so the known error doesn't cover it.", "The remaining notes are on the crystal's structure and ground state.", "Without spin–orbit coupling, the gap in r²SCAN+rVV10 of a halide of Tl or Pb is typically about 10% too narrow."], "caution": "Some of these results are doubtful; see the notes after them.", "structure": {"cell": {"a": 17.142, "b": 4.09, "c": 8.072, "beta": 99.1}, "sites": [["Pb", "2a", 0, 0, 0], ["Cd", "4i", 0.3301, 0, 0.6578], ["Br", "4i", 0.1669, 0, 0.5796], ["Br", "4i", 0.1774, 0, 0.1074], ["Br", "4i", 0.4942, 0, 0.7249]], "relaxed_in": "r²SCAN+rVV10", "starting_structure": "a calculated one from the Alexandria database"}, "values": {"sites": {"Pb": {"Vzz_1e21_V_per_m2": 7.03, "asymmetry": 0.8}, "Cd": {"Vzz_1e21_V_per_m2": 1.61, "asymmetry": 0.56}, "Br1": {"Vzz_1e21_V_per_m2": -5.21, "asymmetry": 0.15, "Vzz_axis": "at 66° to its shortest bond (to Cd)", "isotope": "79Br", "quadrupole_coupling_size_MHz": 38.9, "highest_NQR_line_MHz": 19.5}, "Br2": {"Vzz_1e21_V_per_m2": -6.3, "asymmetry": 0.8, "Vzz_axis": "at 67° to its shortest bond (to Cd)", "isotope": "79Br", "quadrupole_coupling_size_MHz": 47.0, "highest_NQR_line_MHz": 25.9}, "Br3": {"Vzz_1e21_V_per_m2": 6.74, "asymmetry": 0.62, "Vzz_axis": "at 29° to its shortest bond (to Cd)", "isotope": "79Br", "quadrupole_coupling_size_MHz": 50.3, "highest_NQR_line_MHz": 26.7}}}, "ground_state": {"method": "r²SCAN+rVV10", "program": "dft", "energy_above_hull_meV_per_atom": 26, "magnetic_order": "none"}, "notes_on_the_results": {"notes": ["By Löwdin's projections, Br1's p orbital along the axis of Vzz holds 1.89 electrons, and the two across it 1.86 each on average; Br2's p orbital along the axis of Vzz holds 1.85 electrons, and the two across it 1.84 each on average; Br3's p orbital along the axis of Vzz holds 1.81 electrons, and the two across it 1.81 each on average. These counts move charge from anions to cations, so they compare only between sites with like neighbours, and to about 0.03 electron. In our tests an imbalance of under 0.2 electron followed the gradient poorly.", "Where the asymmetry is near 1, Vzz's sign and axis say little."]}, "run_times": {"this_property": ["r²SCAN+rVV10 single point with electric field gradients (9 atoms, 162 k-points): 10 s on 16 vCPUs (Intel Xeon).", "r²SCAN+rVV10 single point (9 atoms, 162 k-points): 14 s on 16 vCPUs (Intel Xeon).", "Together these used 6.4 vCPU-minutes."]}}